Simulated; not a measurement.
{"formula": "Ba2Pd2Ag15", "space_group": "R-3m", "property": "Bader charges", "method": {"name": "r²SCAN, with Bader's analysis of the density", "program": "our DFT code", "known_error": "In our tests on over 100 crystals, our DFT code's and VASP's mean charges of an element differed by 0.01 e in the median, and by about 0.3 e at most, in perchlorates, where our DFT code's match a calculation with all the electrons."}, "notes": ["Sites are numbered by element in the order of the structure's list, and are given only where an element's atoms differ by 0.05 e or more.", "A Bader charge is not an oxidation state: in a salt it's usually smaller, and in an alloy it also counts how the atoms share the space.", "Our own script averages the atoms' charges, and gives any maximum of the density on a bond between two like atoms of a non-metal or metalloid to those atoms.", "Electrons between the atoms, as in an electride, count as an atom's unless the density has a maximum there."], "values": {"mean_charges_e": {"Ba": 1.3, "Pd": -0.29, "Ag": -0.13}, "charges_of_unlike_sites_e": {"Ag1": -0.08, "Ag2": -0.12, "Ag3": -0.18}, "mean_basin_volumes_Å3": {"Ba": 26.0, "Pd": 19.6, "Ag": 19.5}}, "structure": {"cell": {"a": 9.737, "c": 14.035}, "sites": [["Ba", "6c", 0, 0, 0.333], ["Pd", "6c", 0, 0, 0.098], ["Ag", "9d", 0.5, 0, 0.5], ["Ag", "18f", 0.2881, 0, 0], ["Ag", "18h", 0.1652, 0.8348, 0.1796]], "relaxed_in": "r²SCAN", "starting_structure": "a calculated one from the Alexandria database"}, "ground_state": {"method": "r²SCAN", "program": "our DFT code", "energy_above_hull_meV_per_atom": 44, "magnetic_order": "none"}, "run_times": {"this_property": ["Our DFT code, r²SCAN single point with Bader charges (19 atoms, 256 k-points): 30 s on 16 vCPUs (Intel Xeon)."]}}